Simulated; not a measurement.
{"formula": "Hf2Fe2Ir2GaAl", "space_group": "P-4m2", "property": "orbital make-up of the electronic states", "method": {"name": "r²SCAN, with Löwdin's projections of the states", "program": "our DFT code", "known_error": "In our tests on 61 crystals, our DFT code and VASP agreed within 0.05 eV on a centre and 1 point on a share nine times in ten, but another choice of orbitals often changes a share by 10 to 60% of itself, and typically moves a centre by 0.1 eV, or by 0.3 for an early metal's d and 0.7 for a metal's p."}, "notes": ["Our DFT code projects the states on free atoms' orbitals, made orthogonal by Löwdin's method, and our own script averages over energy, so counts and shares are approximate.", "A shell's centre is the mean energy of the middle 80% of its filled states, over all its element's atoms, and its marks are the means around their 10% and 90% points. Its count includes its share of the bonds, so a formally empty shell has one too.", "Energies are from the valence-band top, and states are counted down to −12 eV, or −17 for Hf 5d, Ga 4s, Ga 4p and Al 3p. A shell may have gaps between its marks, so its centre is a mean and needn't be a level. Weight in a distant band can pull a mark far out, and the centre too.", "The shares of the highest filled and the lowest empty state are means over any states that are degenerate with them. Those within 0.3 eV can differ, since a flatter band nearby can outweigh that state.", "The rest of the states lies in shells that aren't named, such as most elements' outer s, or in no orbital, as between the atoms. Most metals' empty p shells aren't projected on, so their neighbours' counts and shares take in part of that weight.", "These states are calculated without spin–orbit coupling, which would split Hf 5d and Ir 5d.", "The remaining notes are on the crystal's structure and ground state.", "r²SCAN puts the magnetic metals Cr, Fe and Co too low in energy beside many of their compounds, so one that has been made can seem unstable, most of all where that element is among its competing phases.", "In an intermetallic compound, boride, carbide or silicide of a transition metal, the gap in r²SCAN can be too wide as well as too narrow."], "values": {"filled_shells": {"Hf 5d": {"electrons_per_atom": 3.1, "centre_eV": -3.37, "lower_mark_eV": -6.4, "upper_mark_eV": -1.3}, "Fe 3d": {"electrons_per_atom": 7.0, "centre_eV": -1.54, "lower_mark_eV": -3.4, "upper_mark_eV": -0.9}, "Ir 5d": {"electrons_per_atom": 8.0, "centre_eV": -3.71, "lower_mark_eV": -5.4, "upper_mark_eV": -1.8}, "Ga 4s": {"electrons_per_atom": 1.1, "centre_eV": -7.84, "lower_mark_eV": -9.5, "upper_mark_eV": -2.9}, "Ga 4p": {"electrons_per_atom": 2.4, "centre_eV": -4.01, "lower_mark_eV": -6.5, "upper_mark_eV": -1.4}, "Al 3p": {"electrons_per_atom": 2.4, "centre_eV": -3.92, "lower_mark_eV": -6.5, "upper_mark_eV": -1.3}}, "shares_within_0.3_eV_of_the_valence_band_top_percent": {"Fe 3d": 39, "Hf 5d": 36, "Ir 5d": 14, "Al 3p": 1, "Ga 4p": 1, "the rest": 8}, "shares_within_0.3_eV_of_the_conduction_band_bottom_percent": {"Fe 3d": 67, "Ir 5d": 20, "Hf 5d": 6, "Ga 4p": 3, "Al 3p": 2, "the rest": 2}, "shares_of_the_highest_filled_state_percent": {"Hf 5d": 46, "Fe 3d": 31, "Ir 5d": 13, "the rest": 10}, "shares_of_the_lowest_empty_state_percent": {"Fe 3d": 79, "Ir 5d": 21}}, "structure": {"cell": {"a": 4.347, "c": 6.148}, "sites": [["Hf", "1a", 0, 0, 0], ["Hf", "1c", 0.5, 0.5, 0.5], ["Fe", "2g", 0, 0.5, 0.2509], ["Ir", "2g", 0, 0.5, 0.7474], ["Ga", "1b", 0.5, 0.5, 0], ["Al", "1d", 0, 0, 0.5]], "relaxed_in": "r²SCAN", "starting_structure": "a calculated one from the Open Quantum Materials Database"}, "ground_state": {"method": "r²SCAN", "program": "our DFT code", "energy_above_hull_meV_per_atom": 103, "magnetic_order": "none"}, "run_times": {"this_property": ["Our DFT code, r²SCAN single point with density of states (8 atoms, 245 k-points, 1,521-point k-mesh for the density of states): 19 s on 16 vCPUs (AMD EPYC)."]}}